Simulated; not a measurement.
{"conductor": "Mo (bcc)", "boundary": "Σ9 (221)[1-10] symmetric tilt boundary", "disorientation_deg": 38.9, "guest": "Cl", "series": ["The resistance that guests add to the Σ9 (221)[1-10] symmetric tilt boundary of Mo (bcc)", "The resistance that Cl adds to conductors' grain boundaries"], "method": "Landauer transmission at zero bias between two semi-infinite perfect crystals, from plane-wave PAW DFT in our DFT code, in r²SCAN, PBEsol and LAK (the meta-GGA of Lebeda, Aschebrock and Kümmel), all on one structure. The junction's potential comes from a slab of 95 atoms, with about 15 Å or more of each crystal, k-points that span 38 Å or more, a Gaussian smearing of 0.1 eV and no search for lower electronic states. Each crystal's potential comes from a bulk run of its own. The plane waves fade out smoothly around 450 eV in r²SCAN, 390 eV in PBEsol and 570 eV in LAK. The conductance per area, G, is averaged over the electrons' energies at 300 K, with the atoms at rest, and is summed over 860 inequivalent k-points in r²SCAN, which the program refined. With G₁ and G₂ the perfect crystals' ballistic conductances, the specific resistance is 1/G − (1/G₁ + 1/G₂)/2, a formula that takes the arriving electrons' directions to be randomised. 1 fΩ m² is 10⁻¹⁵ Ω m². Those sizes and methods are of the cell with 3.36 guests per nm². The clean boundary has the same cutoffs, in its own repeat.", "structure_found_by": "The clean boundary is flat, ordered and at 0 K. 2,427 trials on interatomic potentials, ranked by the learned potential PET-MAD, proposed its forms. r²SCAN relaxed the best in a periodic bicrystal, whose boundaries are about 13 Å apart, and this is the lowest that ended soundly, or the simplest that ties with it. It was then set between two perfect crystals at r²SCAN's lattice, which were held at the offset of that bicrystal's grains, and r²SCAN relaxed the 20 Å between them again, in a slab with about 7 Å or more of each. At 1.12 guests per nm², a learned potential proposed the guest's sites, r²SCAN relaxed 9 of them, and the lowest sound one was taken. Each denser cell starts from that site in a smaller repeat, with no new search, so it needn't be the lowest form at its coverage, and whether it would form wasn't calculated. Every cell was relaxed as a bicrystal with guests at one of its two boundaries, whose grains could part and slide, and then between perfect crystals as the clean one was. The guests are an ordered array, and not a random one. The dilute guest had no moment over 0.1 μB, so no cell has spin.", "tests": "On 15 ordered grain boundaries in 11 conductors, 25 Å of each crystal in the slab changed the resistance by at most 0.5%. Relaxing a region about 10 Å thicker around each of those boundaries changed its resistance by at most 2%. As a second code, SIESTA with TBtrans repeated 200 of our smaller ordered boundaries in PBEsol, on the same structures and by the same formula. Of those, 95 had a guest, and 183 were drawn at random. It gave no result on 2 more. Our DFT code's whole resistance differed from SIESTA's by a median 1.3%, and by at most 20%. In seven null tests, in which the guest was the host's own atom in a shaken supercell, the resistance came within 1.5% of the clean boundary's, and our margin for a real change is twice that. Without the refined run, what the guests add in the main method moved by a median 0.2% of the clean boundary's resistance, and by at most 3%, in 51 cells of 19 cases. A null test at copper's coherent twin was then 3.6% off, so without that run the margin is 7% at a boundary that reflects under a tenth.", "lab_check": "We found no usable measurement of what a known amount of an impurity adds to a boundary's resistance. On elemental metals' clean boundaries this method missed its lab check, as in earlier studies, since real polycrystals resisted up to several times as much.", "the_dilute_site": {"about": "In r²SCAN and PBEsol, on r²SCAN's structures, scaled to each method's lattice, at a fixed length and at 0 K. A negative energy favours the boundary over the guest's lowest site in the bulk. No such energy is given in RPBE, where another form or spin state of the guest at this boundary lies over 0.05 eV below this one. In 20 tests, twice the area moved such an energy by about 0.04 eV on average (3 to 6% of the mean size), and by 0.2 eV at most. The lab check above isn't of these energies.", "sort": "in place of Mo", "distance_from_the_boundary's_plane_A": 0.48, "segregation_energy_eV": {"r²SCAN": -2.37, "PBEsol": -2.07}}, "by_coverage": [{"guests_per_nm2": 1.12, "guests'_spacing_along_their_rows_and_between_those_A": [9.5, 9.4], "doubts": ["Some of these results are doubtful; see the notes after them."], "results": {"r²SCAN": {"specific_resistance_fOhm_m2": 0.971, "conductance_per_fOhm_m2": 0.5536, "perfect_crystal's_ballistic_conductance_per_fOhm_m2": 1.2, "percent_of_channels_reflected": 53.7, "program's_estimate_of_the_k_sum's_error_in_the_conductance_percent": 0.8}, "PBEsol": {"specific_resistance_fOhm_m2": 0.919, "conductance_per_fOhm_m2": 0.5791, "perfect_crystal's_ballistic_conductance_per_fOhm_m2": 1.24, "percent_of_channels_reflected": 53.2, "program's_estimate_of_the_k_sum's_error_in_the_conductance_percent": 0.8}, "LAK": {"specific_resistance_fOhm_m2": 1.03, "conductance_per_fOhm_m2": 0.5262, "perfect_crystal's_ballistic_conductance_per_fOhm_m2": 1.15, "percent_of_channels_reflected": 54.3, "program's_estimate_of_the_k_sum's_error_in_the_conductance_percent": 0.7}}, "clean_boundary's_specific_resistance_fOhm_m2": {"r²SCAN": 0.894, "PBEsol": 0.846, "LAK": 0.944}, "added_resistance_fOhm_m2": {"r²SCAN": 0.077, "PBEsol": 0.073, "LAK": 0.088}, "added_as_percent_of_the_clean": {"r²SCAN": 9, "PBEsol": 9, "LAK": 9}, "agreement": "All 3 methods with a value have it raise the resistance, by 9%.", "in_r²SCAN": {"guest's_neighbours_within_1.25_times_its_shortest_bonds_A": {"Mo": [2.4, 2.41, 2.45, 2.48, 2.52, 2.62, 2.63]}, "widening_over_the_clean_boundary_A": -0.02, "grains'_slide_from_the_start_A": 0.09, "largest_change_in_a_distance_under_3.5_A_from_the_start_A": 0.06, "guest's_Bader_charge_e": -0.93}, "notes_on_the_results": {"doubts": ["In r²SCAN and PBEsol and LAK this cell or the clean one lacks the second, refined self-consistent run, so their difference is less sure.", "In the transmission's longer slab r²SCAN leaves a force of 0.11 eV/Å on a relaxed atom."]}}, {"guests_per_nm2": 3.36, "guests'_spacing_along_their_rows_and_between_those_A": [4.5, 6.7], "doubts": ["Some of these results are doubtful; see the notes after them."], "results": {"r²SCAN": {"specific_resistance_fOhm_m2": 1.37, "conductance_per_fOhm_m2": 0.4531, "perfect_crystal's_ballistic_conductance_per_fOhm_m2": 1.2, "percent_of_channels_reflected": 62.1, "program's_estimate_of_the_k_sum's_error_in_the_conductance_percent": 0.8}, "PBEsol": {"specific_resistance_fOhm_m2": 1.28, "conductance_per_fOhm_m2": 0.48, "perfect_crystal's_ballistic_conductance_per_fOhm_m2": 1.24, "percent_of_channels_reflected": 61.2, "program's_estimate_of_the_k_sum's_error_in_the_conductance_percent": 0.8}, "LAK": {"specific_resistance_fOhm_m2": 1.48, "conductance_per_fOhm_m2": 0.4254, "perfect_crystal's_ballistic_conductance_per_fOhm_m2": 1.15, "percent_of_channels_reflected": 63.0, "program's_estimate_of_the_k_sum's_error_in_the_conductance_percent": 0.8}}, "clean_boundary's_specific_resistance_fOhm_m2": {"r²SCAN": 0.894, "PBEsol": 0.846, "LAK": 0.944}, "added_resistance_fOhm_m2": {"r²SCAN": 0.478, "PBEsol": 0.429, "LAK": 0.537}, "added_as_percent_of_the_clean": {"r²SCAN": 53, "PBEsol": 51, "LAK": 57}, "agreement": "All 3 methods with a value have it raise the resistance, by 51% to 57%.", "in_r²SCAN": {"guest's_neighbours_within_1.25_times_its_shortest_bonds_A": {"Mo": [2.41, 2.41, 2.43, 2.44, 2.5, 2.73, 2.8]}, "widening_over_the_clean_boundary_A": 0.01, "grains'_slide_from_the_start_A": 0.33, "largest_change_in_a_distance_under_3.5_A_from_the_start_A": 0.3, "guest's_Bader_charge_e": -0.92}, "notes_on_the_results": {"doubts": ["In r²SCAN and PBEsol and LAK this cell or the clean one lacks the second, refined self-consistent run, so their difference is less sure.", "In the transmission's longer slab r²SCAN leaves a force of 0.10 eV/Å on a relaxed atom."]}}], "the_boundary": {"about": "In r²SCAN, for the clean boundary in the periodic bicrystal. A bond joins atoms within 3.8 Å. An atom is disturbed if its neighbours lie, as a root mean square, over a tenth of the shortest bond from their places in either grain.", "lattice_constants_A": [3.151, 3.151, 3.151], "energy_J_m2": 2.258, "excess_volume_A3_per_A2": 0.25, "repeat's_area_A2": 29.8, "the_boundary's_plane_is": "no mirror or glide plane", "disturbed_atoms_per_nm2": 33.6, "net_bonds_missing_per_nm2": 13.4, "shortest_distances_A": {"bicrystal": {"Mo–Mo": 2.41}, "bulk": {"Mo–Mo": 2.73}}}, "structure_at_3.36_guests_per_nm2": {"guest's_place_among_the_atoms_between_counted_from_0": 18, "repeat_in_the_plane_A": [[4.4559, 0.0, 0.0], [2.2279, 6.6838, 0.0]], "lower_crystal": {"fills_the_heights_below_A": 3.031, "vectors_A": [[-4.4559, 0.0, 0.0], [-2.2279, -6.6838, 0.0], [-2.2279, -1.4853, 0.5251]], "atoms_A": [["Mo", 2.228, 1.359, 6.444]]}, "atoms_between_A": [["Mo", 4.457, 3.586, 3.296], ["Mo", 2.226, 2.105, 3.821], ["Mo", 4.456, 0.624, 4.339], ["Mo", 4.454, 5.827, 4.866], ["Mo", 2.228, 4.344, 5.391], ["Mo", 4.453, 2.854, 5.917], ["Mo", 2.23, 1.37, 6.432], ["Mo", 2.224, 6.567, 6.973], ["Mo", 4.456, 5.082, 7.501], ["Mo", 2.223, 3.585, 8.019], ["Mo", 4.453, 2.111, 8.547], ["Mo", 2.216, 0.611, 9.072], ["Mo", 2.231, 5.839, 9.568], ["Mo", 4.444, 4.345, 10.153], ["Mo", 2.222, 2.86, 10.643], ["Mo", 4.383, 1.411, 11.086], ["Mo", 4.479, 6.505, 11.672], ["Mo", 2.171, 5.021, 12.076], ["Cl", 0.664, 0.69, 13.262], ["Mo", 2.089, 2.732, 13.472], ["Mo", 4.323, 4.147, 13.935], ["Mo", 2.011, 5.597, 14.67], ["Mo", 2.109, 0.38, 15.202], ["Mo", 4.272, 1.946, 15.622], ["Mo", 2.082, 3.374, 16.107], ["Mo", 4.29, 4.851, 16.681], ["Mo", 6.527, 6.345, 17.225], ["Mo", 2.073, 1.146, 17.726], ["Mo", 4.303, 2.636, 18.214], ["Mo", 2.07, 4.123, 18.774], ["Mo", 4.3, 5.602, 19.304], ["Mo", 4.301, 0.418, 19.823], ["Mo", 2.075, 1.905, 20.35], ["Mo", 4.301, 3.388, 20.884], ["Mo", 2.074, 4.87, 21.403], ["Mo", 4.302, 6.356, 21.923], ["Mo", 4.302, 1.147, 22.452]], "upper_crystal": {"fills_the_heights_above_A": 22.712, "vectors_A": [[4.4559, 0.0, 0.0], [2.2279, 6.6838, 0.0], [2.2279, 1.4853, 0.5251]], "atoms_A": [["Mo", 4.302, 5.606, 19.298]]}}, "run_times": ["r²SCAN relaxation between two leads, in our DFT code (63 atoms): 13 s on one H200.", "r²SCAN relaxation of a bicrystal and its third vector, in our DFT code, 2 runs (144 atoms): 137 to 460 s each on 32 vCPUs (AMD EPYC 9755).", "r²SCAN relaxation between two leads, in our DFT code, 2 runs (63 to 189 atoms): 190 to 1,083 s each on 32 vCPUs (AMD EPYC 9755).", "transmission in our DFT code, with no result as it passed its time limit: 36,004 s on 32 vCPUs (Intel Xeon).", "r²SCAN transmission in our DFT code, 3 runs (95 to 285 atoms): 70 to 730 s each on one H100.", "PBEsol transmission in our DFT code (285 atoms): 7,655 s on 32 vCPUs (AMD EPYC).", "LAK transmission in our DFT code, in which at least one calculation stopped for want of memory: 971 s on 32 vCPUs (Intel Xeon).", "LAK transmission in our DFT code, 3 runs (95 to 285 atoms): 82 to 1,075 s each on one H100.", "PBEsol transmission in our DFT code, 2 runs (95 atoms): 67 to 86 s each on one H100.", "r²SCAN relaxation of a bicrystal and its third vector, in our DFT code, 2 runs (48 atoms): 133 to 219 s each on 16 vCPUs (Intel Xeon)."]}